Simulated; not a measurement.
{"formula": "LaCuMgSe3", "space_group": "P2_1/m", "property": "infrared spectrum", "method": {"name": "r²SCAN, from the harmonic vibrations at Γ and the Born charges", "program": "dft", "known_error": "In our tests of r²SCAN on 200 measured infrared and Raman lines of 41 crystals, half of the frequencies were within 1.6% and nine in ten within 7%, soft ones worst, but no intensity was compared with a measurement."}, "notes": ["By symmetry, the optical modes are 12Ag + 6Bg, seen in Raman spectra alone; and 5Au + 10Bu, seen in infrared spectra alone.", "Only a few kinds of bond are examined in naming a mode's motion, so it may also stretch others.", "The lines are at their harmonic, transverse frequencies. Stability away from Γ wasn't calculated. Intensities are areas, averaged over directions and for a mole of the formula as it's written. A relative one has the largest as 100, and is null where symmetry forbids the line. Brackets give the direction of the field that is absorbed. Only the main shares of the kinetic energy are given.", "The remaining notes are on the crystal's structure and ground state.", "r²SCAN puts Cu's and Ag's filled d levels too high, so such a compound's gap is typically 0.6 to 1.1 eV too narrow, and can close."], "values": {"infrared_active_lines": 15, "strongest_line_cm-1": 180, "its_intensity_km_per_mol": 471, "total_intensity_km_per_mol": 1907, "highest_polar_longitudinal_frequency_cm-1": 271, "lines": [{"frequency_cm-1": 55, "symmetry": "Bu (⊥ b)", "relative_intensity": 2, "raman_active": false, "kinetic_energy": "Se 45%, Cu 35%, La 18%"}, {"frequency_cm-1": 61, "symmetry": "Ag", "relative_intensity": null, "raman_active": true, "kinetic_energy": "La 56%, Se 35%"}, {"frequency_cm-1": 64, "symmetry": "Bg", "relative_intensity": null, "raman_active": true, "kinetic_energy": "La 63%, Se 32%"}, {"frequency_cm-1": 67, "symmetry": "Au (∥ b)", "relative_intensity": 0, "raman_active": false, "kinetic_energy": "Cu 53%, Se 37%"}, {"frequency_cm-1": 76, "symmetry": "Ag", "relative_intensity": null, "raman_active": true, "kinetic_energy": "La 53%, Se 32%"}, {"frequency_cm-1": 95, "symmetry": "Bu (⊥ b)", "relative_intensity": 0, "raman_active": false, "kinetic_energy": "Se 63%, Cu 22%"}, {"frequency_cm-1": 95, "symmetry": "Bg", "relative_intensity": null, "raman_active": true, "kinetic_energy": "Se 71%, Cu 23%"}, {"frequency_cm-1": 101, "symmetry": "Ag", "relative_intensity": null, "raman_active": true, "kinetic_energy": "Se 86%"}, {"frequency_cm-1": 107, "symmetry": "Bu (⊥ b)", "relative_intensity": 23, "raman_active": false, "kinetic_energy": "La 50%, Se 30%, Cu 18%"}, {"frequency_cm-1": 109, "symmetry": "Au (∥ b)", "relative_intensity": 14, "raman_active": false, "kinetic_energy": "La 55%, Se 24%, Mg 16%"}, {"frequency_cm-1": 113, "symmetry": "Ag", "relative_intensity": null, "raman_active": true, "kinetic_energy": "Cu 49%, Se 40%"}, {"frequency_cm-1": 115, "symmetry": "Bg", "relative_intensity": null, "raman_active": true, "kinetic_energy": "Se 73%, La 17%"}, {"frequency_cm-1": 116, "symmetry": "Au (∥ b)", "relative_intensity": 22, "raman_active": false, "kinetic_energy": "Se 86%"}, {"frequency_cm-1": 122, "symmetry": "Ag", "relative_intensity": null, "raman_active": true, "kinetic_energy": "Cu 78%, Se 18%", "motion": "stretches Cu–Se"}, {"frequency_cm-1": 124, "symmetry": "Au (∥ b)", "relative_intensity": 12, "raman_active": false, "kinetic_energy": "Se 75%, Cu 20%", "motion": "stretches Cu–Se"}, {"frequency_cm-1": 127, "symmetry": "Bg", "relative_intensity": null, "raman_active": true, "kinetic_energy": "Se 59%, Mg 21%, La 17%"}, {"frequency_cm-1": 136, "symmetry": "Bu (⊥ b)", "relative_intensity": 50, "raman_active": false, "kinetic_energy": "Se 57%, Cu 22%, La 21%"}, {"frequency_cm-1": 139, "symmetry": "Ag", "relative_intensity": null, "raman_active": true, "kinetic_energy": "Se 59%, La 34%"}, {"frequency_cm-1": 148, "symmetry": "Bu (⊥ b)", "relative_intensity": 49, "raman_active": false, "kinetic_energy": "Se 67%, La 25%"}, {"frequency_cm-1": 157, "symmetry": "Ag", "relative_intensity": null, "raman_active": true, "kinetic_energy": "Se 78%, La 19%"}, {"frequency_cm-1": 159, "symmetry": "Bu (⊥ b)", "relative_intensity": 3, "raman_active": false, "kinetic_energy": "Se 77%, Cu 19%", "motion": "stretches Cu–Se"}, {"frequency_cm-1": 172, "symmetry": "Ag", "relative_intensity": null, "raman_active": true, "kinetic_energy": "Se 91%", "motion": "stretches Cu–Se"}, {"frequency_cm-1": 173, "symmetry": "Bu (⊥ b)", "relative_intensity": 34, "raman_active": false, "kinetic_energy": "Se 63%, Cu 22%", "motion": "stretches Cu–Se"}, {"frequency_cm-1": 175, "symmetry": "Bg", "relative_intensity": null, "raman_active": true, "kinetic_energy": "Cu 60%, Se 32%", "motion": "stretches Cu–Se"}, {"frequency_cm-1": 180, "symmetry": "Au (∥ b)", "relative_intensity": 100, "raman_active": false, "kinetic_energy": "Mg 72%, Se 26%"}, {"frequency_cm-1": 183, "symmetry": "Ag", "relative_intensity": null, "raman_active": true, "kinetic_energy": "Se 93%"}, {"frequency_cm-1": 184, "symmetry": "Bg", "relative_intensity": null, "raman_active": true, "kinetic_energy": "Mg 58%, Se 34%"}, {"frequency_cm-1": 186, "symmetry": "Bu (⊥ b)", "relative_intensity": 4, "raman_active": false, "kinetic_energy": "Se 71%, Cu 23%", "motion": "stretches Cu–Se"}, {"frequency_cm-1": 187, "symmetry": "Ag", "relative_intensity": null, "raman_active": true, "kinetic_energy": "Se 51%, Cu 38%", "motion": "stretches Cu–Se"}, {"frequency_cm-1": 210, "symmetry": "Ag", "relative_intensity": null, "raman_active": true, "kinetic_energy": "Mg 77%"}, {"frequency_cm-1": 216, "symmetry": "Bu (⊥ b)", "relative_intensity": 50, "raman_active": false, "kinetic_energy": "Mg 76%, Se 19%"}, {"frequency_cm-1": 243, "symmetry": "Bu (⊥ b)", "relative_intensity": 42, "raman_active": false, "kinetic_energy": "Mg 85%"}, {"frequency_cm-1": 247, "symmetry": "Ag", "relative_intensity": null, "raman_active": true, "kinetic_energy": "Mg 90%"}]}, "structure": {"cell": {"a": 8.068, "b": 4.011, "c": 8.76, "beta": 103.18}, "sites": [["La", "2e", 0.1872, 0.25, 0.2431], ["Cu", "2e", 0.0754, 0.25, 0.577], ["Mg", "2e", 0.6607, 0.25, 0.1537], ["Se", "2e", 0.1022, 0.25, 0.8629], ["Se", "2e", 0.5688, 0.25, 0.8414], ["Se", "2e", 0.7611, 0.25, 0.478]], "relaxed_in": "r²SCAN", "starting_structure": "a calculated one from the Alexandria database"}, "ground_state": {"method": "r²SCAN", "program": "dft", "energy_above_hull_meV_per_atom": 12, "magnetic_order": "none"}, "notes_on_the_results": {"notes": ["The Born charges, as means over directions and each element's atoms, are 4.20 for La, 0.62 for Cu, 2.57 for Mg and −2.46 for Se. A line's dipole needn't follow from the mean Born charges, since their principal values run from 3.14 to 4.80 for La, from 0.36 to 0.88 for Cu and from −3.31 to −1.48 for Se."]}, "run_times": {"this_property": ["r²SCAN DFPT Γ-point phonons, permittivity and Born charges with their ground state (12 atoms, 80 k-points, further k-points of its own for the field's response): 3.2 min on 16 vCPUs (Intel Xeon)."]}}